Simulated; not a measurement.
{"formula": "BiAl2Te4", "space_group": "I4/m", "property": "band gap", "method": {"name": "HSE06, without phonons or spin–orbit coupling", "program": "dft", "known_error": "We have no test on such magnets, and in our tests on 44 magnetic insulators of 3d metals HSE06 missed the measured gap by 0.7 eV on average."}, "notes": ["Whether the gap is direct is judged in the zone of the magnetic cell, which is twice as large as the crystal's primitive cell and folds its bands.", "Spin–orbit coupling, which is left out, may narrow or close this gap.", "In our tests on 266 insulators with bismuth, it took 0.45 eV off the gap in the median, and up to 1.7.", "HSE06 with spin–orbit coupling isn't set up here for magnets.", "The remaining notes are on the crystal's structure and ground state.", "The ground state's two gaps alone don't show whether spin–orbit coupling has inverted the bands.", "r²SCAN+rVV10 can choose the wrong magnetic order, or give one to a crystal that really has none."], "caution": "The crystal's structure or ground state is in some doubt; see the notes after the results.", "values": {"band_gap_eV": 1.19, "gap_type": "indirect", "least_direct_gap_eV": 1.35, "band_gap_with_spin_orbit_eV": null, "sizes_of_the_largest_moments_within_atomic_spheres_μB": {"Bi": 0.45}}, "structure": {"cell": {"a": 8.258, "c": 6.788}, "sites": [["Bi", "2a", 0, 0, 0], ["Al", "4d", 0, 0.5, 0.25], ["Te", "8h", 0.1828, 0.3371, 0]], "relaxed_in": "r²SCAN+rVV10", "starting_structure": "a calculated one from the Alexandria database"}, "ground_state": {"method": "r²SCAN+rVV10", "program": "dft", "energy_above_hull_meV_per_atom": 85, "band_gap_eV": 0.87, "band_gap_with_spin_orbit_eV": 0.51, "magnetic_order": "antiferromagnetic"}, "notes_on_the_results": {"notes": ["The remaining notes are on the crystal's structure and ground state.", "The crystal lies 85 meV per atom above another structure of this formula, one built by analogy with a form of BiAl₂Se₄, in space group P4/nnc.", "A non-collinear magnetic order, of which none was calculated, is likely to be lower."]}, "run_times": {"this_property": ["HSE06 single point with band energies (14 atoms, 18 k-points, bands at 10 k-points, spin-polarised): 70 s on 16 vCPUs (Intel Xeon)."]}}